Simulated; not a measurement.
{"formula": "Zn2Sn3O8", "space_group": "C2/m", "property": "Seebeck coefficient against doping and temperature", "of": {"carriers": "holes"}, "method": {"name": "Boltzmann equation at a constant relaxation time, on HSE06's bands with spin–orbit coupling, as our own script fitted them to its levels and r²SCAN's", "program": "The DFT code and BoltzTraP2 26.3.1", "known_error": "In our only tests with gaps over 1 eV in r²SCAN, on three oxides and TiCoSb, whose gaps reach 2.2 eV, it fell short of all 14 measured coefficients, typically by a third."}, "notes": ["BoltzTraP2 interpolated the bands from 378 k-points that symmetry leaves distinct, and misses further points near the edges by about 1 meV.", "Each mass is that of one parabolic band with as many holes and the same conductivity or Seebeck coefficient.", "While one sign of carrier conducts, the coefficient depends on how the relaxation time changes with energy, and not on its length. The second set of values has scattering in proportion to the density of states, which in doped crystals missed measurements by more, nearly always falling short, and sometimes had the wrong sign.", "Doping only moves the Fermi level in the static crystal's bands, which is crude at 10²¹ per cm³. Phonon drag and polarons are left out, and whether the crystal can be so doped or so heated isn't calculated.", "The remaining notes are on the crystal's structure and ground state.", "The gap of an oxide of Zn, Cd, In or tetravalent Sn in r²SCAN is often half the real one."], "caution": "Some of these results are doubtful; see the notes after them.", "values": {"net_doping_per_cm3": [1e+18, 1e+19, 1e+20, 1e+21], "seebeck_coefficient_microvolt_per_K": {"300 K": [737, 538, 342, 160], "600 K": [821, 622, 424, 230], "900 K": [856, 658, 460, 262]}, "seebeck_coefficient_with_scattering_by_density_of_states_microvolt_per_K": {"300 K": [682, 484, 289, 112], "600 K": [776, 578, 381, 191], "900 K": [825, 627, 429, 234]}, "seebeck_coefficient_by_axis_microvolt_per_K": {"best conducting": {"300 K": [734, 536, 339, 153], "600 K": [806, 607, 409, 214], "900 K": [838, 639, 441, 243]}, "second": {"300 K": [718, 520, 324, 150], "600 K": [832, 634, 437, 248], "900 K": [883, 685, 487, 328]}, "third": {"300 K": [932, 735, 539, 339], "600 K": [943, 744, 545, 336], "900 K": [930, 732, 533, 292]}}, "conductivity_over_relaxation_time_1e18_per_ohm_m_s": {"300 K": [0.0096, 0.096, 0.95, 8.7], "600 K": [0.0078, 0.078, 0.77, 7.4], "900 K": [0.0066, 0.066, 0.65, 6.3]}, "conductivity_over_relaxation_time_by_axis_1e18_per_ohm_m_s": {"best conducting": {"300 K": [0.024, 0.24, 2.4, 22], "600 K": [0.018, 0.18, 1.8, 17], "900 K": [0.014, 0.14, 1.4, 14]}, "second": {"300 K": [0.0038, 0.038, 0.37, 3.1], "600 K": [0.003, 0.03, 0.29, 2.8], "900 K": [0.0027, 0.027, 0.27, 2.8]}, "third": {"300 K": [0.00064, 0.0064, 0.067, 0.97], "600 K": [0.002, 0.02, 0.2, 2.3], "900 K": [0.0027, 0.027, 0.27, 2.7]}}, "fermi_level_below_the_valence_band_top_eV": {"300 K": [-0.16, -0.1, -0.04, 0.04], "600 K": [-0.38, -0.26, -0.14, -0.01], "900 K": [-0.61, -0.44, -0.26, -0.07]}, "conductivity_mass_in_electron_masses": {"300 K": [2.9, 2.9, 3.0, 3.2], "600 K": [3.6, 3.6, 3.6, 3.8], "900 K": [4.3, 4.3, 4.3, 4.5]}, "seebeck_mass_in_electron_masses": {"300 K": [6.6, 6.6, 6.6, 6.7], "600 K": [6.3, 6.3, 6.3, 6.2], "900 K": [5.5, 5.5, 5.5, 5.4]}, "highest_power_factor_over_relaxation_time_1e10_W_per_m_K2_s": {"300 K": 22, "600 K": 39, "900 K": 44}, "doping_at_that_power_factor_per_cm3": {"300 K": 1e+21, "600 K": 1e+21, "900 K": 1e+21}, "seebeck_coefficient_at_that_power_factor_microvolt_per_K": {"300 K": 160, "600 K": 230, "900 K": 262}, "gap_of_these_bands_eV": 3.13}, "structure": {"cell": {"a": 10.149, "b": 6.315, "c": 5.4, "beta": 111.95}, "sites": [["Zn", "4i", 0.3298, 0, 0.8698], ["Sn", "2a", 0, 0, 0], ["Sn", "4h", 0, 0.262, 0.5], ["O", "4i", 0.115, 0, 0.7416], ["O", "4i", 0.3823, 0, 0.2626], ["O", "8j", 0.1106, 0.2366, 0.2538]], "relaxed_in": "r²SCAN", "starting_structure": "a calculated one from the Alexandria database"}, "ground_state": {"method": "r²SCAN", "program": "dft", "energy_above_hull_meV_per_atom": 84, "magnetic_order": "none"}, "notes_on_the_results": {"notes": ["The bands are r²SCAN's, corrected by a fit to HSE06's own levels at 40 k-points. Near the edges the fit misses a point that is left out of it by about 7 meV, on average.", "The bands have a gap of 3.13 eV, against a gap of 1.98 eV in r²SCAN with spin–orbit coupling.", "Within 0.3 eV of their top, the valence bands have maxima at the zone-boundary point k = (0, 0, 0.5) (one valley) and at the zone-boundary point k = (0, 0, 0.5) (one valley, 0.19 eV lower). Here k is in the reciprocal axes of the conventional cell. Valleys with a barrier of under 15 meV between them count as one.", "The values without an axis are for grains of all orientations side by side. In so low a symmetry the axes are the conductivity's principal ones, which are found anew at each doping and temperature. It can conduct under 5% as well along the third as it does at best, so the coefficient there is of little use.", "The highest power factor is sought among the dopings of 10¹⁷ to 10²¹ per cm³ that give the coefficient the carriers' own sign, and leave the Fermi level within 0.5 eV of the gap. At 300, 600 and 900 K it is still rising at one of those limits."]}, "run_times": {"this_property": ["r²SCAN+SOC single point with band energies, 6 runs (13 atoms, 60 k-points): from 10 s (bands at 10 k-points) to 33 s (bands at 113 k-points) on 16 vCPUs (AMD EPYC), summing to 2.1 min.", "Gaussian-process model of a hybrid's correction to the bands, 3 runs: 2 to 3 s each on 4 vCPUs (AMD EPYC), summing to 7 s.", "HSE06+SOC single point with band energies, 2 runs (13 atoms, 3×3×3 k-mesh, light settings): 52 s (bands at 12 k-points) and 69 s (bands at 18 k-points) on 16 vCPUs (AMD EPYC).", "BoltzTraP2, band interpolation and Boltzmann transport (13 atoms, 10 bands, 378 irreducible k-points): 8 s on 4 vCPUs (AMD EPYC).", "BoltzTraP2, band interpolation and search for valleys (13 atoms, 10 bands, 378 irreducible k-points): 4 s on 4 vCPUs (AMD EPYC).", "Together these used 67 vCPU-minutes."]}}